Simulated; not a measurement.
{"formula": "W2MoTe4Se2", "space_group": "P3m1", "property": "refractive index and optical absorption", "method": {"name": "r²SCAN+rVV10 by independent particles, moved to HSE06's gap, without excitons, local fields, phonons or spin–orbit coupling", "program": "dft", "known_error": "In our test on PbTe, whose gap spin–orbit coupling nearly closes, this method falsely made it a solar cell of 28% efficiency."}, "notes": ["Local fields would lower the index and the absorption most for light polarised perpendicular to its layers. In our tests on four layered semiconductors, that index less the one within the layers was 0.2 to 0.6 too high, so a large birefringence may be half the real one, and a small one many times too small or of the wrong sign. If p, d or f levels of W and Te form a band edge, spin–orbit coupling mixes them, which can brighten a weak or forbidden transition, though not one that parity forbids, and can shrink the spread between polarisations.", "The remaining notes are on the crystal's structure and ground state.", "The ground state's two gaps alone don't show whether spin–orbit coupling has inverted the bands.", "With spin–orbit coupling a gap in r²SCAN+rVV10 is usually too narrow, unless the bands are inverted, so it needn't be nearer the real one than the gap without."], "caution": "Some of these results are doubtful; see the notes after them.", "values": {"refractive_index_at_long_wavelengths": 3.7, "electronic_permittivity": 13.7, "refractive_index_at_589_nm": 4.39, "refractive_index_at_589_nm_by_polarisation": {"across c": 4.78, "along c": 3.6}, "birefringence_at_long_wavelengths": 0.802, "birefringence_at_589_nm": 1.18, "abbe_number": null, "onset_of_direct_absorption_at_1_per_μm_eV": 1.45, "onset_above_band_gap_eV": 0.72, "onset_of_direct_absorption_at_10_per_μm_eV": 1.73, "direct_absorption_at_589_nm_per_μm": 27, "efficiency_of_an_ideal_solar_cell_0.5_μm_thick_by_direct_absorption_percent": 12.8}, "structure": {"cell": {"a": 3.451, "c": 21.482}, "sites": [["W", "1a", 0, 0, 0], ["W", "1a", 0, 0, 0.3481], ["Mo", "1b", "1/3", "2/3", 0.6654], ["Te", "1a", 0, 0, 0.5803], ["Te", "1a", 0, 0, 0.7505], ["Te", "1b", "1/3", "2/3", 0.0854], ["Te", "1b", "1/3", "2/3", 0.9146], ["Se", "1b", "1/3", "2/3", 0.2729], ["Se", "1b", "1/3", "2/3", 0.4233]], "relaxed_in": "r²SCAN+rVV10", "starting_structure": "a calculated one from the Alexandria database"}, "ground_state": {"method": "r²SCAN+rVV10", "program": "dft", "energy_above_hull_meV_per_atom": 52, "magnetic_order": "none"}, "notes_on_the_results": {"notes": ["Spin–orbit coupling takes much of HSE06's gap, so this spectrum, which lacks it, may be far from the real one.", "Every transition is moved up by 0.25 eV, which makes the least direct gap 0.73 eV, as in HSE06. That is also its band gap.", "The transition across r²SCAN+rVV10's least direct gap, at H, is forbidden or nearly so: its Kane energy 2|p|²/m is under 0.01 eV. The first transition at that point whose mean Kane energy is 1 eV or more lies 0.74 eV higher.", "Direct absorption that is under 1 per μm, but can still matter in a thick piece, begins at the least direct gap of 0.73 eV.", "Some polarisation reaches 1 per μm at 1.45 eV, and at 1.74 eV all of them do, a spread of 0.29 eV. By axis, it is first reached at 1.45 eV across c and 1.74 eV along c.", "Up to 8 eV, the mean ε₂, smoothed, has peaks of 11 at 2.1 eV, 14 at 3.1 eV and 15 at 4.7 eV.", "Light of 589 nm lies above the direct gap, so the index there is the real part of a complex one, which we haven't tested and which can change fast with the wavelength. The mean index doesn't rise from 656 nm to 486, where it is 4.55 and 3.95, so it has no Abbe number.", "Sunlight (AM1.5G) offers 58.8 mA/cm² above the band gap of 0.73 eV, of which a film 500 nm thick on a mirror, with no reflection at its front, absorbs 31.7. With only the radiative loss of a perfect absorber with that gap, a film's efficiency would be 12.8%.", "Spin–orbit coupling, which is left out, narrows the least direct gap by 0.33 eV, and may move the onsets by as much. A solar cell's efficiency could be far from this one.", "The onsets share the error of HSE06's gap. In our tests on 27 semiconductors to which it gave under 1 eV, HSE06 missed the measured gap by 0.2 eV on average.", "The remaining notes are on the crystal's structure and ground state.", "In r²SCAN+rVV10, a gap as narrow as this crystal's is often half the real one, or less."]}, "run_times": {"this_property": ["HSE06 single point with band energies (9 atoms, 144 k-points, bands at 4 k-points): 1.8 min on 16 vCPUs (AMD EPYC).", "HSE06 single point (9 atoms, 144 k-points): 28 min on 16 vCPUs (AMD EPYC).", "r²SCAN+rVV10 single point with independent-particle optics, 2 runs (9 atoms, 200 k-points): 46 s (1 k-point for the optics, 27 empty bands) and 18 min (56 empty bands) on 4 vCPUs (AMD EPYC).", "Together these used 9.2 vCPU-hours."]}}